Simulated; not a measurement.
{"formula": "YSc(AsO4)2", "space_group": "I-4m2", "property": "second-order optical susceptibility", "method": {"name": "r²SCAN perturbation theory to third order, for the electrons at low frequency with the ions held", "program": "The DFT code, with our own scripts for the figures over directions", "known_error": "In our tests on 17 crystals with gaps over 1.5 eV in r²SCAN, a main entry was typically 15% from the one measured with infrared light and at worst 3 times it, in NaNO₂, and small entries were far rougher."}, "notes": ["The response has local fields but no excitons, and keeps r²SCAN's own gap, which is about 4.7 eV on its k-mesh, though a mesh can miss the band edges.", "d is half of χ⁽²⁾, in Voigt's notation with x, y and z along a, b and c. Symmetry, and Kleinman's at low frequency, gives the entries that aren't listed, and all change sign in the inverted crystal.", "A powder's d is Kurtz and Perry's root mean square over orientations, which ignores phase matching. The largest d is a size, without its sign.", "Miller's ratio is the powder's d over the cube of the mean linear susceptibility.", "The remaining notes are on the crystal's structure and ground state.", "The gap in r²SCAN is typically 20 to 30% too narrow, by our tests."], "values": {"powder_d_pm_per_V": 1.04, "largest_d_with_pump_and_harmonic_polarised_alike_pm_per_V": 1.42, "light_polarised_for_that_d": "at θ = 55° from z and φ = 0° from x", "d_pm_per_V": {"d31": -1.23}, "refractive_indices_for_light_polarised": {"across c": 1.849, "along c": 1.987}, "miller_ratio_pm_per_V": 0.059}, "structure": {"cell": {"a": 6.917, "c": 6.192}, "sites": [["Y", "2a", 0, 0, 0], ["Sc", "2c", 0, 0.5, 0.25], ["As", "2b", 0, 0, 0.5], ["As", "2d", 0, 0.5, 0.75], ["O", "8i", 0.1878, 0, 0.6749], ["O", "8i", 0.3205, 0, 0.0669]], "relaxed_in": "r²SCAN", "starting_structure": "a calculated one from the Alexandria database"}, "ground_state": {"method": "r²SCAN", "program": "dft", "energy_above_hull_meV_per_atom": 19, "magnetic_order": "none"}, "run_times": {"this_property": ["r²SCAN DFPT Raman tensors and χ⁽²⁾ with their ground state (12 atoms, 3×3×3 k-mesh, 4×4×4 k-mesh for the density and further k-points of its own for the field's response): 47 s on 16 vCPUs (Intel Xeon)."]}}